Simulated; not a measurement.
{"formula": "BaMn2O3", "space_group": "Immm", "property": "band gap and magnetic moments under pressure", "method": {"name": "r²SCAN+U (U = 1.7 eV on Mn), from cells of slightly less and more volume with the shape and atoms relaxed, at 0 K", "program": "dft", "known_error": "In our tests of r²SCAN on nine mostly stiff crystals without moments, the gap's dE/d ln V was on average 1.0 eV from the measured one and its dE/dP 7 meV per GPa, though a soft crystal's error per GPa can be many times that, and those tests say nothing of a magnet's slopes."}, "notes": ["The remaining notes are on the crystal's structure and ground state.", "In our tests on oxides of divalent Mn or Ni, the gap in r²SCAN with a U was mostly too narrow, by up to 1.8 eV.", "r²SCAN+U can choose the wrong magnetic order, or give one to a crystal that really has none."], "caution": "Some of these results are doubtful; see the notes after them.", "structure": {"cell": {"a": 3.546, "b": 4.381, "c": 10.973}, "sites": [["Ba", "2a", 0, 0, 0], ["Mn", "4i", 0, 0, 0.312], ["O", "2c", 0.5, 0.5, 0], ["O", "4j", 0.5, 0, 0.2043]], "relaxed_in": "r²SCAN+U (U = 1.7 eV on Mn)", "starting_structure": "a measured one from the Crystallography Open Database"}, "values": {"gap_slope_with_pressure_meV_per_GPa": 7.0, "gap_slope_with_log_volume_eV": -0.78, "least_direct_gap_slope_with_log_volume_eV": -0.57, "log_moment_slope_with_log_volume": 0.13, "hydrostatic_bulk_modulus_GPa": 111}, "ground_state": {"method": "r²SCAN+U", "program": "dft", "energy_above_hull_meV_per_atom": 0, "band_gap_eV": 1.87, "magnetic_order": "antiferromagnetic"}, "notes_on_the_results": {"notes": ["With 2% less and more volume (steps of 0.02 in ln V), and the shape and atoms relaxed, in the same magnetic order, the pressure changes by +2.31 and −2.13 GPa, which is a bulk modulus of 111 GPa. Each 1% of volume changes a by 0.48%, b by 0.24% and c by 0.28%.", "The r²SCAN+U gap changes by +14 meV when squeezed and by −17 meV when stretched, so dE/d ln V is −0.78 eV and dE/dP is 7.0 meV per GPa.", "The least direct gap changes by +9 meV when squeezed and by −13 meV when stretched, so its dE/d ln V is −0.57 eV and its dE/dP is 5.1 meV per GPa.", "The integral of the spin density's size, which is 1.57 μB per atom, changes by −0.27% when squeezed and by +0.26% when stretched, so d ln m/d ln V is 0.13.", "A slope of under 1 eV in the volume is within the method's error, so even its sign is unsure.", "The remaining notes are on the crystal's structure and ground state.", "In its magnetic order, a distortion strains the crystal by up to 0.4%, which is averaged out in the structure that is given."]}, "run_times": {"this_property": ["r²SCAN+U relaxation in a fixed cell, 7 runs (12 atoms, 288 k-points, spin-polarised): from 18 s (1 step) to 31 s (3 steps) on 16 vCPUs (AMD EPYC), summing to 2.8 min.", "r²SCAN+U single point with band energies, 3 runs (12 atoms, 288 k-points, spin-polarised): from 18 s (bands at 66 k-points) to 20 s (bands at 77 k-points) on 16 vCPUs (AMD EPYC), summing to 56 s.", "Together these used 60 vCPU-minutes."]}}